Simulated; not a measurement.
{"formula": "Zr4AuZn3", "space_group": "Pmm2", "property": "Bader charges", "method": {"name": "r²SCAN, with Bader's analysis of the density", "program": "our DFT code", "known_error": "In our tests on over 100 crystals, our DFT code's and VASP's mean charges of an element differed by 0.01 e in the median, and by about 0.3 e at most, in perchlorates, where our DFT code's match a calculation with all the electrons."}, "notes": ["Sites are numbered by element in the order of the structure's list, and are given only where an element's atoms differ by 0.05 e or more.", "A Bader charge is not an oxidation state: in a salt it's usually smaller, and in an alloy it also counts how the atoms share the space.", "Our own script averages the atoms' charges, and gives any maximum of the density on a bond between two like atoms of a non-metal or metalloid to those atoms.", "Electrons between the atoms, as in an electride, count as an atom's unless the density has a maximum there.", "The values leave out spin–orbit coupling."], "caution": "The crystal's structure or ground state is in some doubt; see the notes after the results.", "structure": {"cell": {"a": 3.369, "b": 4.204, "c": 10.838}, "sites": [["Zr", "1a", 0, 0, 0], ["Zr", "1b", 0, 0.5, 0.3138], ["Zr", "1c", 0.5, 0, 0.4912], ["Zr", "1d", 0.5, 0.5, 0.8186], ["Au", "1a", 0, 0, 0.7246], ["Zn", "1b", 0, 0.5, 0.5778], ["Zn", "1c", 0.5, 0, 0.2247], ["Zn", "1d", 0.5, 0.5, 0.0854]], "relaxed_in": "r²SCAN", "starting_structure": "a calculated one from the Alexandria database"}, "values": {"mean_charges_e": {"Zr": 1.21, "Au": -1.75, "Zn": -1.03}, "charges_of_unlike_sites_e": {"Zr1": 1.2, "Zr2": 1.13, "Zr3": 1.17, "Zr4": 1.34, "Zn1": -0.83, "Zn2": -1.12, "Zn3": -1.14}, "mean_basin_volumes_Å3": {"Zr": 17.1, "Au": 25.7, "Zn": 19.7}}, "ground_state": {"method": "r²SCAN", "program": "our DFT code", "energy_above_hull_meV_per_atom": 51, "magnetic_order": "antiferromagnetic", "kind_of_order_is_decided_in_this_method": false}, "notes_on_the_results": {"notes": ["The remaining notes are on the crystal's structure and ground state.", "The magnetic order is undecided, since the lowest states are too close to rank with confidence. DFT often gives a metal weak moments that the real one lacks, so this one's may not be real.", "Spin–orbit coupling takes the ground state's largest spin moment from 0.22 to 0.15 μB."]}, "run_times": {"this_property": ["Our DFT code, r²SCAN single point with Bader charges (16 atoms, 324 k-points, spin-polarised): 6.5 min on 16 vCPUs (AMD EPYC)."]}}